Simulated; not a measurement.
{"what": "Modifying a surface, as before an etch: added O, on bare Cu(100)", "coverage": "1 O atom in the cell, which is 1.0 per nm², or 1/16 for each (1×1) cell of the unreconstructed face", "series": "The coverage changes, through 1, 4, 8, 12, 16 and 24 in the cell.", "method": "Plane-wave PAW DFT in our DFT code, with a smooth cutoff centred on 570 eV, a Γ-centred 3×3 mesh, a dipole correction, and Gaussian smearing of 0.2 eV, extrapolated to zero. Slabs and gases were relaxed in r²SCAN+rVV10. RPBE and rev-vdW-DF2 are single points on the r²SCAN+rVV10 structures and lattice, and of those only rev-vdW-DF2 has dispersion. The cell keeps the untreated lattice, so a modified layer can be strained. Energies have no zero-point, thermal or spin–orbit terms, and none is a barrier. Each slab's energy had a search for lower electronic states, spin-polarised ones included. Each gas is the lowest of a few shapes, in each functional's own lowest spin, which needn't be the measured ground state.", "starting_surface": "Cu₈₀, over 101.4 Å². The slab was cut from the bulk crystal, with 5 atomic layers. The lowest 2 are held at the bulk's places.", "search": "Basin hopping with short anneals, on the learned potentials PET-MAD-XS and PET-MAD-S (1.6), which have no spin, tried 5,609 structures, with the added atoms on the surface, in its bonds and beneath it. The lowest structures with other added elements were also tried here, first on a learned potential. The surface's own atoms could move, but none was added or lost. A structure didn't count if a molecule had come off, if two like added atoms had bonded, if one lay among the held atoms, or if it stood over 6 Å above the starting top. DFT calculated 3 of them and relaxed 2, with PET-MAD-S choosing the optimiser's steps. DFT ranked them without spin, apart from the few that had a search for lower states. The lowest in this cell needn't be the real surface's form, nor one that it can reach.", "known_errors": "This kind's check against measurements passed for structures, and missed for energies and levels. In r²SCAN+rVV10, 25 bond lengths of adatoms on metals, Si and Ge were off by a mean 1.3% (0.03 Å), and the commonest site was right in all 30 layers, though for I on Ni(100) the lowest structure was a rebuilt one, and not the measured overlayer. It overbound H, O, Cl and I on metals by a mean 12% of the bond to the free atom (0.41 eV in 14 cases, against a mark of 8%), and by 28% in the four with a halogen. On those 14, rev-vdW-DF2 erred by 12% and RPBE by 5%. They take the lowest calculated coverage, which can be below the measured one. In r²SCAN+rVV10, eight changes of a work function, ionisation energy or electron affinity were off by a mean 38% (0.51 eV, against a mark of 25%), and 11 of 12 measured signs were right. The largest error was 87% (2.6 eV), for O on diamond, where the search found a rebuilt layer that the real surface needn't have. Against nine measured enthalpies of reactions among main-group gases, the bare electronic energies were off by a mean 2% (0.16 eV) in r²SCAN+rVV10, 8% in RPBE, 5% in rev-vdW-DF2 and 2% in HSE06. Against four of tungsten's fluorides, which also lack spin–orbit coupling, r²SCAN+rVV10 overbound by a mean 7% (0.9 eV). Removal energies haven't been checked against measurements, and aren't etch rates. They can jump by several eV between coverages, with how well the hole heals. Of about 1,600 whose remaining atoms another calculation also reached, a fifth were over 10% lower with the rest in its lowest known form. RPBE's removal energies can be far below the others'. In one test each on Si, TiN and HfO₂, relaxing the slabs in RPBE at its own volume raised them by 1, 5 and 19% (up to 0.65 eV), which closed under a fifth of that difference. A second search, twice as hard and from another seed, ended over 0.05 eV a cell above or below the first in 3 of 78 plain overlayers, and in 33 of 76 rebuilt layers. Those 33 differed by a median 3% of the mean reaction energy (0.04 eV), and four by over 10%. On the same structures and one k-point, VASP differed from our DFT code by a mean 0.7% in both 173 reaction energies (0.01 eV) and 100 removal energies (0.03 eV).", "lowest_structure_in_r²SCAN+rVV10": "The added atoms lie on the surface, and break none of its back bonds.", "reaction_energies_eV (negative is downhill)": [{"reaction": "1/2 O₂(g) → O(surface)", "mean_from_the_starting_surface": {"r²SCAN+rVV10": -2.31, "RPBE": -1.51, "rev-vdW-DF2": -2.0}, "methods_on_its_sign": "they agree"}, {"reaction": "O(g) → O(surface)", "mean_from_the_starting_surface": {"r²SCAN+rVV10": -5.14, "RPBE": -4.41, "rev-vdW-DF2": -5.09}, "methods_on_its_sign": "they agree"}, {"reaction": "H₂O(g) → O(surface) + H₂(g)", "mean_from_the_starting_surface": {"r²SCAN+rVV10": 0.17, "RPBE": 0.85, "rev-vdW-DF2": 0.42}, "methods_on_its_sign": "they agree"}], "taking_off_an_atom": {"about": "The energy to take one atom of the surface into the gas, alone or with ligands from within 5 Å. PET-MAD-S ranked up to 12 unlike atoms that have enough within that reach, mostly with only their own and the nearest others, and DFT relaxed what the easiest of those left behind. That had no further search, so each value is an upper bound on its reaction's energy in this cell. A lone atom was taken from a modified site. Bonds and moves are net changes, since a like atom can drop into the hole. Only these products were tried.", "from_this_surface": [{"leaves_as": "Cu(g)", "its_unpaired_electrons_in_r²SCAN+rVV10": 1, "energy_eV": {"r²SCAN+rVV10": 4.79, "RPBE": 3.43, "rev-vdW-DF2": 4.11}, "methods_on_the_sign": "they agree", "bonds_cut": {"Cu–Cu": 8, "Cu–O": 1}, "atoms_tried": 1, "largest_move_of_the_rest_Å": 0.19}, {"leaves_as": "CuO(g)", "its_unpaired_electrons_in_r²SCAN+rVV10": 1, "energy_eV": {"r²SCAN+rVV10": 6.52, "RPBE": 4.68, "rev-vdW-DF2": 5.72}, "methods_on_the_sign": "they agree", "bonds_cut": {"Cu–Cu": 8, "Cu–O": 3}, "its_ligands": "It had 1 of its 1 ligand already.", "atoms_tried": 2, "largest_move_of_the_rest_Å": 0.1}], "from_the_starting_surface": [{"leaves_as": "Cu(g)", "its_unpaired_electrons_in_r²SCAN+rVV10": 1, "energy_eV": {"r²SCAN+rVV10": 4.73, "RPBE": 3.5, "rev-vdW-DF2": 4.13}, "methods_on_the_sign": "they agree", "bonds_cut": {"Cu–Cu": 8}, "atoms_tried": 1, "largest_move_of_the_rest_Å": 0.03}]}, "the_modified_layer": {"about": "All in r²SCAN+rVV10, as means over each group. For the surface's own atoms, two numbers are the values before and after the modification. Bonds are judged by distance. A back bond joins two of the starting surface's atoms, other than H and terminal groups, and counts as broken once it's 25% longer or another atom has gone into it. ICOHP (more negative for a stronger covalent bond, and not a bond energy) and the bond order ICOBI come from our DFT code's own, still provisional projection, and compare only between bonds of the same elements. Bader's charges are left out where their basins are in doubt. Löwdin's depend on the projection, and show only trends.", "added_atoms": [{"atoms": "1 O, bonded to 4 Cu", "height_over_those_Å": 0.76, "Bader_charge_e": -1.08, "Löwdin_charge_e": -1.07, "O–Cu": {"length_Å": 1.965, "ICOHP_eV": -1.77, "ICOBI": 0.21}}], "lowest_and_highest_added_atom_over_the_starting_top_Å": [0.83, 0.83], "mean_distance_to_the_nearest_like_added_atom_Å": {"O": 10.07}, "the_surface's_atoms": [{"atoms": "4 Cu, bonded to 1 O of the added atoms", "rise_Å": 0.07, "Bader_charge_e": [-0.02, 0.23], "change_of_Löwdin_charge_e": 0.23, "back_bonds_an_atom": {"before": 8.0, "kept": 8.0}, "kept_back_bonds": {"to": "Cu", "length_Å": [2.499, 2.534], "ICOHP_eV": [-0.91, -0.79], "ICOBI": [0.129, 0.113]}}], "broken_back_bonds_in_the_cell": 0}, "levels_eV": {"work_function_before_and_after": {"r²SCAN+rVV10": [4.59, 4.7], "RPBE": [4.34, 4.43], "rev-vdW-DF2": [4.76, 4.86]}, "its_change": {"r²SCAN+rVV10": 0.1, "RPBE": 0.09, "rev-vdW-DF2": 0.1}}, "other_structures": {"others_that_r²SCAN+rVV10_relaxed_to_within_0.01_to_0.2_eV_a_cell": 0, "some_with_other_sites_or_bonds (which needn't be the next lowest)": [{"r²SCAN+rVV10_energy_above_this_one_eV_a_cell": 0.68, "added_atoms": "1 O bonded to 4 Cu. Broken bonds of the surface's own: 8. New ones: 8."}]}, "structure": {"about": "Relaxed in r²SCAN+rVV10, in Cartesian Å, and without its 32 deepest atoms.", "cell": [[10.07, 0.0, 0.0], [0.0, 10.07, 0.0], [0.0, 0.0, 27.0]], "added": ["O 10.07 7.55 9.92"], "others": ["Cu 1.28 6.27 9.16", "Cu 8.79 6.27 9.16", "Cu 8.79 8.83 9.15", "Cu 1.28 8.83 9.15", "Cu 6.30 1.26 9.08", "Cu 6.30 3.78 9.08", "Cu 3.77 1.26 9.08", "Cu 3.77 3.78 9.08", "Cu 8.81 1.27 9.07", "Cu 8.81 3.76 9.07", "Cu 1.26 3.76 9.07", "Cu 6.28 8.81 9.07", "Cu 3.79 6.29 9.07", "Cu 3.79 8.81 9.07", "Cu 6.28 6.29 9.07", "Cu 1.26 1.27 9.07", "Cu 7.57 10.05 7.37", "Cu 2.50 5.05 7.37", "Cu 7.57 5.05 7.37", "Cu 2.50 10.05 7.37", "Cu 0.00 5.05 7.36", "Cu 2.50 7.55 7.36", "Cu 7.57 7.55 7.36", "Cu 0.00 10.06 7.36", "Cu 5.04 2.52 7.36", "Cu 5.04 0.01 7.34", "Cu 7.55 2.52 7.34", "Cu 2.52 2.52 7.34", "Cu 5.04 5.03 7.34", "Cu 5.04 7.55 7.34", "Cu 0.00 2.52 7.34", "Cu 0.00 7.55 7.28", "Cu 3.77 3.78 5.57", "Cu 3.77 1.26 5.57", "Cu 6.30 1.26 5.57", "Cu 6.30 3.78 5.57", "Cu 3.78 6.29 5.57", "Cu 3.78 8.81 5.57", "Cu 6.30 6.29 5.57", "Cu 6.30 8.81 5.57", "Cu 8.81 3.78 5.57", "Cu 1.26 3.78 5.57", "Cu 1.26 1.26 5.57", "Cu 8.81 1.26 5.57", "Cu 8.81 6.29 5.56", "Cu 8.81 8.82 5.56", "Cu 1.26 6.29 5.56", "Cu 1.26 8.82 5.56"]}, "run_times": ["r²SCAN+rVV10 relaxation of the starting surface in our DFT code, with other functionals' single points (80 atoms): 1,246 s on 16 vCPUs (AMD EPYC).", "r²SCAN+rVV10 relaxations of a gas in our DFT code, with other functionals' single points, 6 runs (1 to 3 atoms): 29 to 800 s each on 8 vCPUs (AMD EPYC).", "relaxations with the treatment undone, on the learned potential PET-MAD-S (1.6): 59 s on 32 vCPUs (Intel Xeon).", "r²SCAN+rVV10 relaxations of the surfaces that products leave behind, in our DFT code, with other functionals' single points, 2 runs (79 atoms): 640 to 4,762 s each on 32 vCPUs (AMD EPYC, Intel Xeon).", "basin hopping on the learned potentials PET-MAD-XS and PET-MAD-S (1.6), 2 runs (81 atoms): 569 to 951 s each on 16 vCPUs (AMD EPYC, Intel Xeon).", "r²SCAN+rVV10 relaxations of a coverage's candidates in our DFT code, with other functionals' single points (81 atoms): 1,694 s on 32 vCPUs (Intel Xeon).", "relaxations with a learned potential, and not DFT (81 atoms): 1 s on one shared H100."]}